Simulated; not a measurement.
{"formula": "Ba2MnNbO6", "space_group": "I4/mmm", "property": "phonon spectrum", "method": {"name": "harmonic phonons by finite displacements in r²SCAN+U", "program": "The DFT code for the forces and phonopy 4.13 for the interpolation, with our own scripts for the force constants and sums", "known_error": "In our tests of r²SCAN on magnetic insulators, mostly with a U, the highest optical frequency at Γ, without any longitudinal shift, was typically 1% from the measured one and at worst 35% (17 crystals), and the entropy, which lacks the spins' part, up to 22% too low (4)."}, "notes": ["The force constants are from frozen waves at 5 distinct wavevectors, on a superlattice that is at least 11 Å across.", "Its magnetic state has less symmetry than its space group, as has any distortion that comes with it, which can split modes, and where it makes two kinds of one named point, the softer is listed.", "The LO–TO splitting is from Born charges and ε∞ found by perturbation theory with PBEsol+U, on the crystal as relaxed in PBEsol+U, with a U of 3.9 eV on Mn, so the longitudinal modes and the highest frequency are less sure than the rest.", "The sums over the modes are given whether or not the crystal survives to each temperature, and leave out anharmonicity, thermal expansion and the spins' part.", "An instability between the calculated wavevectors could be missed, as could a weak one to a uniform strain.", "The Debye temperature is that of a Debye spectrum with the same mean frequency, and can lie far from the usual one, which rests on the sound waves.", "The dispersion's lines are in the reciprocal axes of the conventional cell, and run from Γ up to the wave that doubles the primitive cell. A point with * is interpolated, which is least sure for the lowest branches, and can make a real mode imaginary. At ζ = 0 the longitudinal modes have their shift for that direction. The moments make some equivalent directions unlike. Each line is only one of those, and its indices don't say which.", "Wavevectors q are in the reciprocal axes of the conventional cell.", "The remaining notes are on the crystal's structure and ground state.", "In our tests on oxides, the gap in r²SCAN with a U missed measured ones by 0.5 eV on average, and was about as often too wide as too narrow.", "r²SCAN+U can choose the wrong magnetic order, or give one to a crystal that really has none."], "structure": {"cell": {"a": 5.6, "c": 8.588}, "sites": [["Ba", "4d", 0, 0.5, 0.25], ["Mn", "2a", 0, 0, 0], ["Nb", "2b", 0, 0, 0.5], ["O", "4e", 0, 0, 0.2709], ["O", "8h", 0.2458, 0.2458, 0]], "relaxed_in": "r²SCAN+U (U = 1.7 eV on Mn)", "starting_structure": "a calculated one from the Materials Project"}, "values": {"has_imaginary_modes": false, "highest_frequency_cm-1": 781, "optical_frequencies_at_gamma_cm-1": [110, 120, 120, 128, 141, 146, 146, 156, 156, 170, 229, 232, 263, 285, 285, 335, 362, 362, 394, 394, 422, 470, 514, 516, 517, 517, 780], "frequencies_at_zone_boundary_cm-1": {"q = (1/2, 1/2, 0)": [80, 89, 97, 98, 98, 148, 150, 170, 170, 172, 174, 248, 256, 267, 270, 284, 311, 321, 332, 358, 360, 407, 443, 461, 488, 498, 502, 506, 704, 742], "q = (1/2, 0, 1/2)": [83, 92, 96, 100, 106, 112, 162, 167, 176, 200, 208, 224, 225, 243, 262, 287, 302, 304, 339, 367, 376, 387, 422, 436, 446, 487, 542, 544, 717, 768], "q = (0, 0, 1)": [94, 98, 98, 99, 99, 128, 141, 141, 143, 144, 208, 253, 253, 263, 264, 289, 293, 293, 353, 354, 380, 381, 388, 451, 475, 504, 504, 558, 657, 766]}, "dispersion_cm-1": {"(ζ, 0, 0)": {"ζ = 0": [0, 0, 0, 110, 120, 120, 128, 141, 146, 151, 156, 156, 170, 231, 263, 273, 285, 335, 355, 362, 394, 394, 419, 422, 470, 514, 517, 517, 682, 780], "ζ = 1/2*": [87, 87, 90, 98, 111, 124, 148, 173, 178, 198, 202, 222, 242, 249, 261, 278, 279, 328, 342, 344, 380, 399, 420, 436, 444, 512, 519, 544, 720, 769], "ζ = 1": [94, 98, 98, 99, 99, 128, 141, 141, 143, 144, 208, 253, 253, 263, 264, 289, 293, 293, 353, 354, 380, 381, 388, 451, 475, 504, 504, 558, 657, 766]}, "(ζ, ζ, 0)": {"ζ = 0": [0, 0, 0, 110, 120, 120, 128, 141, 146, 151, 156, 156, 170, 229, 263, 274, 285, 335, 355, 362, 394, 394, 419, 422, 470, 514, 517, 517, 682, 780], "ζ = 1/4*": [75, 77, 100, 110, 111, 115, 146, 151, 159, 164, 198, 199, 231, 243, 269, 270, 304, 306, 341, 350, 387, 419, 420, 441, 461, 509, 511, 517, 706, 773], "ζ = 1/2": [80, 89, 97, 98, 98, 148, 150, 170, 170, 172, 174, 248, 256, 267, 270, 284, 311, 321, 332, 358, 360, 407, 443, 461, 488, 498, 502, 506, 704, 742]}, "(0, 0, ζ)": {"ζ = 0": [0, 0, 0, 110, 120, 120, 128, 146, 146, 153, 156, 156, 229, 232, 256, 263, 285, 285, 362, 362, 394, 394, 422, 425, 470, 516, 517, 517, 654, 780], "ζ = 1/2*": [64, 64, 89, 103, 115, 115, 137, 144, 144, 153, 196, 196, 230, 258, 260, 276, 285, 285, 355, 355, 391, 391, 405, 437, 472, 511, 511, 536, 658, 773], "ζ = 1": [94, 98, 98, 99, 99, 128, 141, 141, 143, 144, 208, 253, 253, 263, 264, 289, 293, 293, 353, 354, 380, 381, 388, 451, 475, 504, 504, 558, 657, 766]}}, "density_of_states": {"bin_width_cm-1": 40, "percent_of_modes": [0, 2, 16, 6, 11, 7, 8, 8, 7, 7, 5, 6, 5, 5, 0, 0, 0, 3, 1, 2]}, "mean_frequency_cm-1": 304, "mean_frequency_by_element_cm-1": {"Ba": 112, "Mn": 264, "Nb": 249, "O": 384}, "debye_temperature_of_the_mean_frequency_K": 584, "widest_gap_cm-1": 96, "branch_groups": [{"branches": 28, "range_cm-1": [0, 558], "kinetic_energy_percent": {"O": 57, "Ba": 21, "Mn": 11, "Nb": 11}}, {"branches": 1, "range_cm-1": [654, 720], "kinetic_energy_percent": {"O": 93}}, {"branches": 1, "range_cm-1": [738, 781], "kinetic_energy_percent": {"O": 98}}], "zero_point_energy_meV_per_atom": 56.6, "vibrational_free_energy_meV_per_atom": {"50 K": 56, "100 K": 54, "200 K": 43, "298 K": 24, "600 K": -73, "1000 K": -259}, "vibrational_entropy_J_per_K_mol_atoms": {"50 K": 1.5, "100 K": 5.9, "200 K": 15.1, "298 K": 22.6, "600 K": 38.1, "1000 K": 50.4}, "isochoric_heat_capacity_J_per_K_mol_atoms": {"50 K": 3.7, "100 K": 9.5, "200 K": 16.9, "298 K": 20.4, "600 K": 23.6, "1000 K": 24.4}, "isochoric_specific_heat_at_298_K_J_per_g_K": 0.393, "mean_on_site_force_constant_N_per_m": {"Ba": 117, "Mn": 270, "Nb": 425, "O": 165}, "rms_displacement_along_one_axis_at_298_K_Å": {"Ba": 0.075, "Mn": 0.065, "Nb": 0.056, "O": 0.082}, "rms_displacement_along_one_axis_at_0_K_Å": {"Ba": 0.035, "Mn": 0.038, "Nb": 0.031, "O": 0.058}, "rms_displacement_by_axis_at_298_K_Å": {"Ba": {"c": 0.079, "perpendicular to c": 0.072}, "Mn": {"c": 0.084, "perpendicular to c": 0.053}, "Nb": {"c": 0.056, "perpendicular to c": 0.056}, "O": {"c": 0.087, "perpendicular to c": 0.079}}}, "ground_state": {"method": "r²SCAN+U", "program": "dft", "energy_above_hull_meV_per_atom": 1, "magnetic_order": "antiferromagnetic"}, "notes_on_the_results": {"notes": ["The optical frequencies at Γ are without the shift of the longitudinal modes, which takes none above the highest.", "The zone's boundary is listed only where a wave doubles the cell. The softest mode there has 83% of its kinetic energy on Ba and 16% on Nb, and moves the atoms mostly along c. Ba moves furthest.", "The forces are those of its calculated antiferromagnetic order at 0 K."]}, "run_times": {"this_property": ["r²SCAN+U single point, 47 runs (spin-polarised): from 18 s (20 atoms, 108 k-points) to 2.2 min (40 atoms, 54 k-points) on 16 vCPUs, summing to 43 min.", "PBEsol+U single point, 5 runs (20 atoms, spin-polarised): from 9 s (32 k-points, light settings) to 21 s (150 k-points) on 4 vCPUs (AMD EPYC), summing to 69 s.", "PBEsol+U single point (20 atoms, 256 k-points, spin-polarised): 13 s on 16 vCPUs (AMD EPYC).", "PBEsol+U search for the lowest filling of the orbitals, 2 runs (20 atoms, 8 k-points, spin-polarised, light settings): 5 to 9 s each on 4 vCPUs (AMD EPYC).", "PBEsol+U relaxation (20 atoms, 72 k-points, spin-polarised, 6 steps): 14 s on 16 vCPUs (AMD EPYC).", "PBEsol+U single point with band energies, 3 runs (20 atoms, 150 k-points, spin-polarised): from 10 s (bands at 7 k-points) to 25 s (bands at 110 k-points) on 16 vCPUs (AMD EPYC), summing to 47 s.", "PBEsol+U DFPT permittivity and Born charges with their ground state (20 atoms, 96 k-points, further k-points of its own for the field's response, spin-polarised): 58 s on 16 vCPUs (AMD EPYC).", "phonopy, phonon spectrum and thermal properties from given force constants (10 atoms): 4 s on 4 vCPUs (AMD EPYC).", "phonopy, phonon density of states from given force constants (10 atoms): 2 s on 4 vCPUs (AMD EPYC).", "phonopy, phonon dispersion from given force constants (10 atoms): 2 s on 4 vCPUs (AMD EPYC).", "Together these used 12 vCPU-hours."]}}